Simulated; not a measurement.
{"formula": "AcAgSeS", "space_group": "R-3m", "property": "orbital make-up of the electronic states", "method": {"name": "r²SCAN+rVV10, with Löwdin's projections of the states", "program": "our DFT code", "known_error": "In our tests on 61 crystals, our DFT code and VASP agreed within 0.05 eV on a centre and 1 point on a share nine times in ten, but another choice of orbitals often changes a share by 10 to 60% of itself, and typically moves a centre by 0.1 eV, or by 0.3 for an early metal's d and 0.7 for a metal's p."}, "notes": ["Our DFT code projects the states on free atoms' orbitals, made orthogonal by Löwdin's method, and our own script averages over energy, so counts and shares are approximate.", "A shell's centre is the mean energy of the middle 80% of its filled states, over all its element's atoms, and its marks are the means around their 10% and 90% points. Its count includes its share of the bonds, so a formally empty shell has one too.", "Energies are from the valence-band top, and states are counted down to −12 eV, or −17 for Ac 6d, Se 4p and S 3p. A shell may have gaps between its marks, so its centre is a mean and needn't be a level. Weight in a distant band can pull a mark far out, and the centre too.", "The shares of the highest filled and the lowest empty state are means over any states that are degenerate with them. Those within 0.3 eV can differ, since a flatter band nearby can outweigh that state.", "The d shell of Ac is wide enough to take in part of the neighbours' states, so its weight in the filled states can be too high.", "The f shell of Ac is empty in the free atom, so its count is mixed in from other states, and its weight in the filled states depends much on the projection.", "r²SCAN puts the empty f levels of Ac too low, so their share of the lowest empty states can be too high.", "These states are calculated without spin–orbit coupling, which would split Se 4p.", "The remaining notes are on the crystal's structure and ground state.", "r²SCAN+rVV10 puts Cu's and Ag's filled d levels too high, so such a compound's gap is typically 0.6 to 1.1 eV too narrow, and can close."], "caution": "Some of these results are doubtful; see the notes after them.", "structure": {"cell": {"a": 4.703, "c": 33.836}, "sites": [["Ag", "6c", 0, 0, 0.1949], ["Ac", "6c", 0, 0, 0.3921], ["Se", "6c", 0, 0, 0.1147], ["S", "6c", 0, 0, 0.3022]], "relaxed_in": "r²SCAN+rVV10", "starting_structure": "a calculated one from the Alexandria database"}, "values": {"filled_shells": {"Ag 4d": {"electrons_per_atom": 9.9, "centre_eV": -3.14, "lower_mark_eV": -4.0, "upper_mark_eV": -1.6}, "Ac 6d": {"electrons_per_atom": 1.8, "centre_eV": null, "lower_mark_eV": null, "upper_mark_eV": -0.9}, "Ac 5f": {"electrons_per_atom": 0.5, "centre_eV": -1.97, "lower_mark_eV": -8.2, "upper_mark_eV": -0.3}, "Se 4p": {"electrons_per_atom": 4.8, "centre_eV": -2.15, "lower_mark_eV": -4.1, "upper_mark_eV": -0.3}, "S 3p": {"electrons_per_atom": 4.6, "centre_eV": -1.76, "lower_mark_eV": -3.6, "upper_mark_eV": -0.5}}, "shares_within_0.3_eV_of_the_valence_band_top_percent": {"Se 4p": 50, "S 3p": 20, "Ag 4d": 19, "Ac 5f": 5, "Ac 6d": 3, "the rest": 3}, "shares_within_0.3_eV_of_the_conduction_band_bottom_percent": {"Ac 6d": 11, "Se 4p": 10, "Ac 5f": 3, "S 3p": 1, "Ag 4d": 1, "the rest": 75}, "shares_of_the_highest_filled_state_percent": {"Se 4p": 49, "S 3p": 26, "Ag 4d": 16, "Ac 5f": 5, "Ac 6d": 3, "the rest": 2}, "shares_of_the_lowest_empty_state_percent": {"Se 4p": 11, "Ac 6d": 3, "Ac 5f": 1, "the rest": 84}}, "ground_state": {"method": "r²SCAN+rVV10", "program": "our DFT code", "energy_above_hull_meV_per_atom": 64, "magnetic_order": "none"}, "notes_on_the_results": {"notes": ["Part of Ac 6d lies far down, among the s bands, which pull its lower mark down to −11.8 eV, and can pull its centre too, which comes out at −3.60 eV, so neither is given as a value.", "The rest of the states lies in shells that aren't named, such as most elements' outer s, or in no orbital, as between the atoms. At the conduction-band bottom it is so large that the named shells are a poor description. Most metals' empty p shells aren't projected on, so their neighbours' counts and shares take in part of that weight."]}, "run_times": {"this_property": ["Our DFT code, r²SCAN+rVV10 single point with density of states (8 atoms, 6×6×6 k-mesh, 14×14×14 k-mesh for the density of states): 38 s on 16 vCPUs (Intel Xeon)."]}}